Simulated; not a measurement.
{"formula": "Zr2PdZn2", "space_group": "P4/mbm", "property": "Bader charges", "method": {"name": "r²SCAN, with Bader's analysis of the density", "program": "our DFT code", "known_error": "In our tests on over 100 crystals, our DFT code's and VASP's mean charges of an element differed by 0.01 e in the median, and by about 0.3 e at most, in perchlorates, where our DFT code's match a calculation with all the electrons."}, "notes": ["A Bader charge is not an oxidation state: in a salt it's usually smaller, and in an alloy it also counts how the atoms share the space.", "Our own script averages the atoms' charges, and gives any maximum of the density on a bond between two like atoms of a non-metal or metalloid to those atoms.", "Electrons between the atoms, as in an electride, count as an atom's unless the density has a maximum there."], "structure": {"cell": {"a": 6.733, "c": 3.903}, "sites": [["Zr", "4g", 0.1712, 0.6712, 0], ["Pd", "2b", 0, 0, 0.5], ["Zn", "4h", 0.37, 0.87, 0.5]], "relaxed_in": "r²SCAN", "starting_structure": "a calculated one from the Alexandria database"}, "values": {"mean_charges_e": {"Zr": 1.47, "Pd": -1.17, "Zn": -0.89}, "mean_basin_volumes_Å3": {"Zr": 15.5, "Pd": 23.2, "Zn": 17.2}}, "ground_state": {"method": "r²SCAN", "program": "our DFT code", "energy_above_hull_meV_per_atom": 66, "magnetic_order": "none"}, "run_times": {"this_property": ["Our DFT code, r²SCAN single point with Bader charges (10 atoms, 504 k-points): 36 s on 4 vCPUs (AMD EPYC)."]}}